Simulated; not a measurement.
{"material": "amorphous In₄₁Sn₃₅Ga₂₄ oxide", "family": "amorphous oxide semiconductors", "design": {"base": "In", "second": "Ga", "second_percent": 24, "third": "Sn", "third_percent": 35, "fourth": null, "fourth_percent": 0}, "nominal_atomic_percent": {"Ga": 8.97, "In": 15.33, "O": 62.62, "Sn": 13.08}, "method": "One cell of this glass, which learned potentials quenched from the melt and DFT then relaxed. One cell's values scatter about the glass's. Springs kept the hot anions from pairing. So fast a quench leaves more disorder than a real glass has, and the composition may really crystallise or unmix. VASP then calculated the cells in r²SCAN+rVV10 at one k-point, without spin. A cell counts as relaxed if no force is over 0.15 eV/Å. A learned potential proposes how the ions follow a strain or a field, and directions in which it slides are pinned. That can leave one cell's modulus a fifth too high. The moduli are Voigt's averages, an upper bound. Neighbours are counted within 1.32 times the cation's usual distance to its three nearest anions, and their means are over the cations. The mean bond length averages each kind of bond's median. The formation energy is from the elements' crystals and molecules, whose runs had their own cutoff and k-meshes, with no correction. The electrons' responses are plain r²SCAN's. The spectrum is of independent electrons on a finer mesh, with the empty bands raised by HSE06's shift. Tauc's line is fitted where α is 30,000 to 200,000 per cm, and no gap is given where it ends well below the cells' lowest transitions. The index is at 633 nm, from ε∞ in a finite field, with that spectrum's dispersion.", "check_against_measurements": {"summary": "Against measurements on dense films and bulk glasses of oxides and oxynitrides, this method's mean error, and its root-mean-square error in a change, were: density 1% low and 5% (45 cases); Young's modulus 18% low and 21% (29 cases); index 1% high and 3% (34 cases); dielectric constant κ 3% low and 37% (76 cases); Tauc gap 13% low and 23% (31 cases, and 1 with no value). Over amorphous materials of all sorts, they were 1% high and 2% for 50 bond lengths, and 1% high and 13% for 53 coordination numbers. No formation energy or thermal conductivity was compared.", "properties": {"density": {"bar": "met", "least_change_taken_as_resolved": "12%"}, "Young's modulus": {"bar": "missed, with an error in a change of 21% (23% among films), against a bar of 11% and 64% for predicting no change", "least_change_taken_as_resolved": "26%"}, "refractive index": {"bar": "missed, with an error in a change of 4.1% among films, against a bar of 3.5% and 19% for predicting no change", "least_change_taken_as_resolved": "7%"}, "dielectric constant κ": {"bar": "missed, with an error in a change of 37% (45% among films), against a bar of 15% and 90% for predicting no change", "least_change_taken_as_resolved": "57%"}, "mean bond length": {"bar": "missed, with an error in a change of 2.7% among films, against a bar of 2% and 22% for predicting no change", "least_change_taken_as_resolved": "4%"}, "mean coordination number": {"bar": "missed, with an error in a change of 13% (15% among films), against a bar of 10% and 69% for predicting no change", "least_change_taken_as_resolved": "17%"}}}, "atoms_in_the_cell": {"Ga": 9, "In": 15, "O": 62, "Sn": 13}, "density_g_per_cm3": 6.329, "youngs_modulus_gpa": 109.924, "mean_coordination": 5.351, "mean_bond_length_angstrom": 2.06, "formation_energy_ev_per_atom": -1.816, "bulk_modulus_gpa": 100.582, "shear_modulus_gpa": 41.706, "failures": [], "structure_from_the_learned_potential": {"cubic_cell_side_angstrom": 10.877, "positions_angstrom": {"Ga": [[8.258, 9.824, 6.618], [8.817, 5.017, 0.993], [1.624, 4.299, 6.7], [5.644, 9.085, 5.691], [1.952, 6.063, 9.23], [2.208, 1.54, 1.993], [10.83, 8.588, 6.145], [10.44, 10.162, 9.45], [7.516, 0.024, 10.649]], "In": [[2.667, 8.919, 0.424], [2.698, 9.497, 8.19], [6.853, 7.589, 0.858], [7.077, 4.798, 3.863], [3.927, 10.004, 3.283], [3.467, 3.911, 3.981], [0.629, 5.984, 3.716], [9.034, 7.265, 8.95], [5.065, 1.035, 7.793], [3.135, 7.173, 6.0], [10.473, 7.689, 1.053], [10.221, 3.945, 9.097], [5.757, 8.642, 8.825], [4.431, 6.691, 2.893], [2.334, 1.155, 5.483]], "O": [[6.467, 9.939, 7.251], [8.793, 3.605, 4.47], [9.663, 2.994, 7.246], [3.578, 10.846, 6.812], [10.496, 8.368, 9.85], [6.28, 0.277, 1.28], [4.195, 9.739, 9.884], [4.079, 8.48, 1.884], [0.974, 9.19, 1.627], [7.282, 4.316, 1.783], [8.796, 1.661, 2.543], [6.838, 7.222, 2.861], [9.436, 10.769, 7.979], [3.641, 1.598, 9.328], [5.366, 4.116, 9.352], [1.246, 6.462, 1.703], [1.4, 10.578, 9.628], [2.023, 10.327, 4.12], [10.143, 3.643, 1.273], [8.237, 0.723, 5.792], [3.265, 0.134, 1.324], [0.249, 4.933, 5.573], [4.519, 8.206, 7.216], [5.258, 6.318, 0.758], [1.629, 8.477, 6.73], [0.415, 5.427, 10.231], [1.105, 3.921, 3.023], [7.286, 4.38, 6.813], [1.139, 1.008, 7.307], [6.249, 2.632, 3.561], [5.536, 2.296, 6.344], [7.982, 1.911, 0.032], [2.652, 6.071, 4.308], [10.707, 7.839, 4.442], [5.457, 10.664, 4.551], [10.624, 1.946, 9.802], [1.891, 2.585, 0.495], [9.354, 9.073, 2.567], [5.126, 5.201, 4.183], [3.169, 1.837, 3.516], [2.408, 7.808, 9.57], [1.35, 3.577, 8.385], [2.375, 5.825, 7.44], [7.495, 8.881, 5.133], [0.376, 1.042, 2.266], [9.695, 5.631, 7.9], [10.392, 10.238, 5.34], [4.4, 8.234, 4.581], [7.146, 9.069, 10.34], [9.299, 8.315, 7.105], [2.898, 4.978, 10.378], [9.556, 6.137, 2.596], [3.466, 4.666, 1.975], [8.705, 6.772, 0.249], [6.173, 0.667, 9.478], [8.392, 4.421, 10.025], [8.238, 6.128, 5.052], [6.955, 6.859, 8.806], [9.388, 10.615, 0.055], [2.783, 3.226, 5.822], [0.256, 1.88, 4.917], [5.072, 2.59, 0.862]], "Sn": [[6.987, 4.845, 8.65], [10.292, 2.832, 3.401], [1.67, 1.756, 9.19], [10.141, 1.197, 6.543], [4.684, 0.719, 10.86], [1.506, 4.581, 0.989], [6.931, 2.264, 1.713], [6.564, 1.38, 5.011], [8.558, 7.684, 3.846], [9.182, 4.704, 6.184], [0.189, 9.938, 3.355], [4.65, 4.496, 0.273], [9.858, 1.596, 0.732]]}}, "structure_relaxed_by_dft": {"cubic_cell_side_angstrom": 10.862, "positions_angstrom": {"Ga": [[8.245, 9.811, 6.623], [8.796, 5.021, 0.982], [1.622, 4.288, 6.689], [5.633, 9.078, 5.676], [1.922, 6.067, 9.214], [2.203, 1.547, 1.994], [10.811, 8.555, 6.154], [10.432, 10.134, 9.446], [7.517, 0.024, 10.623]], "In": [[2.657, 8.928, 0.417], [2.703, 9.496, 8.173], [6.813, 7.625, 0.878], [7.078, 4.834, 3.833], [3.94, 10.005, 3.264], [3.534, 3.874, 3.995], [0.636, 5.965, 3.711], [9.012, 7.223, 8.954], [5.075, 1.057, 7.779], [3.142, 7.161, 5.982], [10.455, 7.682, 1.049], [10.189, 3.928, 9.089], [5.749, 8.624, 8.799], [4.381, 6.678, 2.881], [2.337, 1.139, 5.48]], "O": [[6.452, 9.945, 7.248], [8.76, 3.596, 4.475], [9.629, 2.986, 7.237], [3.588, 10.846, 6.804], [10.491, 8.336, 9.837], [6.272, 0.262, 1.283], [4.206, 9.727, 9.866], [4.109, 8.476, 1.85], [0.978, 9.172, 1.641], [7.266, 4.299, 1.772], [8.774, 1.656, 2.562], [6.841, 7.19, 2.866], [9.418, 10.759, 7.986], [3.637, 1.593, 9.315], [5.317, 4.075, 9.324], [1.263, 6.462, 1.706], [1.408, 10.562, 9.642], [2.031, 10.307, 4.109], [10.121, 3.634, 1.261], [8.234, 0.727, 5.781], [3.252, 0.132, 1.315], [0.242, 4.89, 5.543], [4.52, 8.191, 7.185], [5.267, 6.29, 0.758], [1.64, 8.469, 6.715], [0.386, 5.427, 10.236], [1.106, 3.895, 3.01], [7.267, 4.403, 6.793], [1.138, 1.005, 7.31], [6.198, 2.644, 3.551], [5.541, 2.328, 6.329], [7.981, 1.914, 0.043], [2.656, 6.04, 4.306], [10.702, 7.821, 4.435], [5.46, 10.67, 4.542], [10.607, 1.933, 9.797], [1.889, 2.585, 0.483], [9.336, 9.073, 2.567], [5.131, 5.217, 4.19], [3.189, 1.821, 3.513], [2.42, 7.808, 9.551], [1.341, 3.576, 8.384], [2.368, 5.824, 7.423], [7.484, 8.868, 5.126], [0.373, 1.035, 2.269], [9.753, 5.634, 7.874], [10.378, 10.216, 5.347], [4.384, 8.233, 4.546], [7.146, 9.055, 10.306], [9.276, 8.293, 7.122], [2.885, 4.984, 10.368], [9.551, 6.115, 2.586], [3.469, 4.639, 1.986], [8.66, 6.786, 0.258], [6.176, 0.69, 9.465], [8.355, 4.437, 9.987], [8.25, 6.135, 5.05], [6.918, 6.837, 8.776], [9.388, 10.585, 0.08], [2.784, 3.205, 5.815], [0.251, 1.858, 4.907], [5.065, 2.578, 0.85]], "Sn": [[6.927, 4.83, 8.628], [10.27, 2.838, 3.411], [1.67, 1.757, 9.19], [10.126, 1.193, 6.542], [4.679, 0.711, 10.842], [1.497, 4.579, 0.991], [6.913, 2.253, 1.718], [6.571, 1.402, 4.999], [8.552, 7.687, 3.844], [9.168, 4.708, 6.181], [0.191, 9.927, 3.36], [4.634, 4.482, 0.276], [9.848, 1.586, 0.745]]}}, "run_times": ["melt and quench on the learned potential PET-MAD-S 1.6 (with VASP's single points, to correct its pressure), 6 runs (99 atoms): 2,706 to 5,114 s each on 16 vCPUs (AMD EPYC, Intel Xeon).", "r²SCAN+rVV10 relaxation in VASP, 6 runs (99 atoms): 707 to 5,356 s each on 16 vCPUs (AMD EPYC, Intel Xeon).", "r²SCAN response to a field in VASP, 4 runs (99 atoms): 2,275 to 4,298 s each on 16 vCPUs (AMD EPYC).", "r²SCAN+rVV10 force constants in VASP, 4 runs (99 atoms): 1,241 to 1,595 s each on 16 vCPUs (AMD EPYC).", "r²SCAN+rVV10 elastic constants in VASP, 6 runs (99 atoms): 2,040 to 3,004 s each on 16 vCPUs (AMD EPYC, Intel Xeon).", "HSE06 levels in VASP, 4 runs (99 atoms): 238 to 356 s each on 16 vCPUs (AMD EPYC, Intel Xeon).", "r²SCAN optical spectrum in VASP, 4 runs (99 atoms): 1,304 to 2,992 s each on 16 vCPUs (AMD EPYC)."]}